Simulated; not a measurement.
{"formula": "Sr4BiO6", "space_group": "R-3c", "property": "barrier to an atom's migration", "of": {"atom": "O", "mechanism": "interstitial", "path": "the easiest"}, "method": {"name": "a search for hops in the learned potential PET-OMat, which gave no path to be calculated in r²SCAN", "program": "UPET 0.3.1 and ASE 3.30", "known_error": "For self-interstitials in our tests, plain r²SCAN was within 0.06 eV of the measured barrier in four pure metals, and 0.8 eV above it in platinum."}, "notes": ["Within one search, any second potential only recalculates the energies, with no atom moved, and its figures aren't given here.", "The values leave out spin–orbit coupling.", "The remaining notes are on the crystal's structure and ground state.", "Without a U, r²SCAN can turn an insulating oxide or halide with moments into a metal.", "r²SCAN can give a metal moments that are too large, or that the real one lacks, and can choose the wrong order."], "caution": "Some of these results are doubtful; see the notes after them.", "values": {"barrier_eV": null}, "structure": {"cell": {"a": 10.137, "c": 12.242}, "sites": [["Sr", "6a", 0, 0, 0.25], ["Sr", "18e", 0.3562, 0, 0.25], ["Bi", "6b", 0, 0, 0], ["O", "36f", 0.0323, 0.1936, 0.3924]], "relaxed_in": "r²SCAN", "starting_structure": "a calculated one from the Alexandria database"}, "ground_state": {"method": "r²SCAN", "program": "dft", "energy_above_hull_meV_per_atom": 93, "magnetic_order": "ferromagnetic", "kind_of_order_is_decided_in_this_method": false}, "notes_on_the_results": {"notes": ["No barrier is given, since the perfect crystal is unstable in the learned potential PET-OMat: relaxed from small random shifts, its atoms end up to 0.4 Å from their sites, and its energy falls by 9 meV per atom, which is too far for the search to follow hops between those sites. That rests on structures that the potential relaxed and DFT didn't.", "The remaining notes are on the crystal's structure and ground state.", "The magnetic order is undecided, since a rougher run with opposed spins, which are slight within the atomic spheres, ended near or below parallel spins and wasn't followed up.", "The ground state's Fermi level lies about 0.9 eV above a gap of about 1.1 eV, with 2 electrons between them for every 22 atoms, and about 0.7 eV below a gap of about 1.9 eV, with 2 holes between them for every 22 atoms.", "By the formula's charges, its Bi has a partly filled s shell, so in the real crystal those ions may split into two valences, and have no moments. In our tests the lowest forms of BaBiO₃, SrBiO₃ and BiO₂ had two Bi sites and no moments."]}, "run_times": {"this_property": ["The learned potential PET-OMat, relaxations and nudged elastic bands for an interstitial's hops, unfinished (67 atoms): 53 s on 16 vCPUs (AMD EPYC)."]}}